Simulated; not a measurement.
{"formula": "LiPaZrSe4", "space_group": "Imma", "property": "band gap", "method": {"name": "HSE06, without phonons or spin–orbit coupling", "program": "dft", "known_error": "In our tests HSE06 left no gap in two magnets that are measured to have one of about 1 eV or more."}, "notes": ["The calculation keeps the crystal's symmetry, so it could miss a gap that needs orbitals or charges to order, or atoms to pair.", "The remaining notes are on the crystal's structure and ground state.", "Few compounds of Pa have been made, so a missing competing phase is likelier than usual.", "A partly filled 5f shell has several states in r²SCAN, and a calculation can end in one that is up to 0.1 eV per atom above the lowest, with another gap and another ranking of the magnetic orders.", "r²SCAN puts the filled 5f levels of protactinium too high and the empty ones too low, which can close a gap, and then makes its magnetic order unreliable.", "r²SCAN+rVV10 can give a metal moments that are too large, or that the real one lacks, and can choose the wrong order."], "caution": "Some of these results are doubtful; see the notes after them.", "values": {"band_gap_eV": 0.0}, "structure": {"cell": {"a": 7.754, "b": 8.336, "c": 11.252}, "sites": [["Li", "4e", 0, 0.25, 0.6382], ["Pa", "4a", 0, 0, 0], ["Zr", "4c", 0.25, 0.25, 0.25], ["Se", "8h", 0, 0.0184, 0.2528], ["Se", "8i", 0.2512, 0.25, 0.0073]], "relaxed_in": "r²SCAN+rVV10", "starting_structure": "a calculated one from the Alexandria database"}, "ground_state": {"method": "r²SCAN+rVV10", "program": "dft", "energy_above_hull_meV_per_atom": 71, "band_gap_eV": 0.0, "band_gap_with_spin_orbit_eV": 0.0, "magnetic_order": "ferromagnetic"}, "notes_on_the_results": {"notes": ["Neither spin has a gap at the Fermi level in HSE06.", "HSE06's state is the lower of two that were found with the d or f orbitals filled differently, by 5 meV per atom.", "The remaining notes are on the crystal's structure and ground state.", "The ground state's moments on protactinium are the spins alone, without the orbital moments that spin–orbit coupling brings. The real moments on protactinium, and their order, may be quite different, or they may vanish.", "Spin–orbit coupling takes the ground state's density of states at the Fermi level from 0.43 to 0.57 per eV per atom."]}, "run_times": {"this_property": ["HSE06 single point with band energies (14 atoms, 48 k-points, bands at 10 k-points, spin-polarised): 13 min on 16 vCPUs (Intel Xeon).", "HSE06 single point with band energies (14 atoms, 48 k-points, bands at 10 k-points, spin-polarised): 18 min on 32 vCPUs (Intel Xeon).", "PBEsol+U single point, 3 runs (14 atoms, 2×2×2 k-mesh, spin-polarised): 21 to 40 s each on 4 vCPUs (Intel Xeon), summing to 96 s.", "PBEsol+U search for the lowest filling of the orbitals (14 atoms, 2×2×2 k-mesh, spin-polarised, light settings): 5.4 min on 4 vCPUs (Intel Xeon).", "Together these used 13 vCPU-hours."]}}